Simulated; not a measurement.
{"formula": "InS", "space_group": "P6_3/mmc", "property": "Seebeck coefficient against doping and temperature", "of": {"carriers": "electrons"}, "method": {"name": "Boltzmann equation at a constant relaxation time, on HSE06's bands with spin–orbit coupling, as our own script fitted them to its levels and r²SCAN's", "program": "The DFT code and BoltzTraP2 26.3.1", "known_error": "In our only tests with gaps over 1 eV in r²SCAN, on three oxides and TiCoSb, whose gaps reach 2.2 eV, it fell short of all 14 measured coefficients, typically by a third. Our checks add no k-points between the lines that a note describes, so a value can occasionally be off by several times what they show, above all where many bands cross near an edge, as in a supercell."}, "notes": ["Each mass is that of one parabolic band with as many electrons and the same conductivity or Seebeck coefficient.", "The values without an axis are for grains of all orientations side by side.", "While one sign of carrier conducts, the coefficient depends on how the relaxation time changes with energy, and not on its length. The second set of values has scattering in proportion to the density of states, which in doped crystals missed measurements by more, nearly always falling short, and sometimes had the wrong sign.", "Doping only moves the Fermi level in the static crystal's bands, which is crude at 10²¹ per cm³. Phonon drag and polarons are left out, and whether the crystal can be so doped or so heated isn't calculated.", "The remaining notes are on the crystal's structure and ground state.", "The gap in r²SCAN+rVV10 is typically 20 to 30% too narrow, by our tests."], "caution": "Some of these results are doubtful; see the notes after them.", "structure": {"cell": {"a": 3.869, "c": 16.309}, "sites": [["In", "4f", "1/3", "2/3", 0.1645], ["S", "4f", "1/3", "2/3", 0.5928]], "relaxed_in": "r²SCAN+rVV10", "starting_structure": "a guess, made by putting other elements into another crystal's structure, and relaxing or resizing it with learned potentials"}, "values": {"net_doping_per_cm3": [1e+18, 1e+19, 1e+20, 1e+21], "seebeck_coefficient_microvolt_per_K": {"300 K": [-280, -111, -31, null], "600 K": [-371, -186, -75, null], "900 K": [-437, -248, -126, null]}, "seebeck_coefficient_with_scattering_by_density_of_states_microvolt_per_K": {"300 K": [-233, -74, -5, null], "600 K": [-318, -135, -7, null], "900 K": [-369, -178, -24, null]}, "seebeck_coefficient_by_axis_microvolt_per_K": {"a": {"300 K": [-281, -112, -32, null], "600 K": [-373, -187, -77, null], "900 K": [-440, -251, -129, null]}, "c": {"300 K": [-278, -109, -29, null], "600 K": [-368, -182, -72, null], "900 K": [-432, -243, -119, null]}}, "conductivity_over_relaxation_time_1e18_per_ohm_m_s": {"300 K": [0.14, 1.4, 11, null], "600 K": [0.14, 1.3, 10, null], "900 K": [0.12, 1.2, 9.6, null]}, "conductivity_over_relaxation_time_by_axis_1e18_per_ohm_m_s": {"a": {"300 K": [0.13, 1.3, 10, null], "600 K": [0.13, 1.2, 10, null], "900 K": [0.12, 1.2, 9.4, null]}, "c": {"300 K": [0.17, 1.5, 11, null], "600 K": [0.15, 1.5, 11, null], "900 K": [0.14, 1.3, 10, null]}}, "undoped_seebeck_coefficient_microvolt_per_K": {"900 K": -407}, "undoped_seebeck_coefficient_with_scattering_by_density_of_states_microvolt_per_K": {"900 K": -908}, "undoped_seebeck_coefficient_by_axis_microvolt_per_K": {"a": {"900 K": -803}, "c": {"900 K": 5}}, "undoped_conductivity_over_relaxation_time_1e18_per_ohm_m_s": {"900 K": 0.00012}, "undoped_conductivity_over_relaxation_time_by_axis_1e18_per_ohm_m_s": {"a": {"900 K": 9.1e-05}, "c": {"900 K": 0.00017}}, "undoped_carriers_of_each_sign_per_cm3": {"900 K": 680000000000000.0}, "fermi_level_above_the_conduction_band_bottom_eV": {"300 K": [-0.01, 0.08, 0.35, null], "600 K": [-0.09, 0.05, 0.33, null], "900 K": [-0.19, 0.0, 0.29, null]}, "conductivity_mass_in_electron_masses": {"300 K": [0.19, 0.2, 0.26, null], "600 K": [0.21, 0.21, 0.27, null], "900 K": [0.23, 0.23, 0.29, null]}, "seebeck_mass_in_electron_masses": {"300 K": [0.19, 0.19, 0.22, null], "600 K": [0.19, 0.2, 0.28, null], "900 K": [0.21, 0.22, 0.34, null]}, "highest_power_factor_over_relaxation_time_1e10_W_per_m_K2_s": {"300 K": 4.4, "600 K": 16, "900 K": 34}, "doping_at_that_power_factor_per_cm3": {"300 K": 3e+20, "600 K": 3e+20, "900 K": 4e+20}, "seebeck_coefficient_at_that_power_factor_microvolt_per_K": {"300 K": -45, "600 K": -82, "900 K": -111}, "with_a_coefficient_of_at_least_100_microvolt_per_K": {"highest_power_factor_over_relaxation_time_1e10_W_per_m_K2_s": {"300 K": 1.7, "600 K": 4.9}, "doping_at_that_power_factor_per_cm3": {"300 K": 7e+18, "600 K": 2e+19}, "seebeck_coefficient_at_that_power_factor_microvolt_per_K": {"300 K": -135, "600 K": -129}}, "gap_of_these_bands_eV": 1.7}, "ground_state": {"method": "r²SCAN+rVV10", "program": "dft", "energy_above_hull_meV_per_atom": 13, "magnetic_order": "none"}, "notes_on_the_results": {"notes": ["The bands are r²SCAN's, corrected by a fit to HSE06's own levels at 40 k-points. Near the edges the fit misses a point that is left out of it by about 1 meV, on average.", "The bands have a gap of 1.70 eV, against a gap of 1.28 eV in r²SCAN with spin–orbit coupling.", "The sums count the calculated bands' states within 1.2 eV of the band edges, with BoltzTraP2's limit on the Fermi function's argument (fd._FD_XMAX) set to 60. For the second set, our script finds the mean squared velocity at each energy in bins of 0.005 meV, on up to eight randomly shifted k-meshes.", "BoltzTraP2 interpolated the bands from 166 k-points that symmetry leaves distinct, and misses further points near the edges by about 1 meV. The crystal's lattice planes lie up to 16.3 Å apart, so each k-point near a band edge was put on a line of 12 across the zone, at right angles to those planes. As a check, the sums were repeated with lines of half as many, and with a Fourier series that is smoother from one line to the next, each time with other random shifts. That changes the given tables of Seebeck coefficients and conductivities by 3% or less, with a coefficient's size taken as at least 86 μV/K and at most 500.", "The undoped values hang on the gap, and the coefficient above all on the assumption that electrons and holes have the same relaxation time. At 900 K they hold only for a perfect crystal, since a real one's defects can outnumber so few carriers. At 300 and 600 K so few carriers cross the gap that they aren't given.", "A null Seebeck coefficient at one doping is where the Fermi level would lie over 0.5 eV beyond the gap, which wasn't calculated.", "The highest power factor is sought among the dopings of 10¹⁷ to 10²¹ per cm³ that give the coefficient the carriers' own sign, and leave the Fermi level within 0.5 eV of the gap. At 300, 600 and 900 K it is still rising at one of those limits. At 300 and 600 K its coefficient is under 100 μV/K in size, so the carriers' own conduction of heat would leave a poor thermoelectric.", "The remaining notes are on the crystal's structure and ground state.", "The crystal lies 13 meV per atom above another structure of this formula, a measured one (COD 1540925) in space group Pnnm."]}, "run_times": {"this_property": ["r²SCAN single point, 2 runs (8 atoms): 7 s (72 k-points) and 11 s (300 k-points) on 4 vCPUs (AMD EPYC).", "r²SCAN single point with band energies, 2 runs (8 atoms, 72 k-points): 6 s (bands at 3 k-points) and 12 s (bands at 56 k-points) on 4 vCPUs (AMD EPYC).", "r²SCAN+SOC single point with band energies, 3 runs (8 atoms, 72 k-points): from 7 s (bands at 28 k-points) to 11 s (bands at 50 k-points) on 16 vCPUs (AMD EPYC), summing to 26 s.", "r²SCAN+SOC single point with band energies (8 atoms, 72 k-points, bands at 10 k-points): 18 s on 4 vCPUs (AMD EPYC).", "Gaussian-process model of a hybrid's correction to the bands, 3 runs: 1 s each on 4 vCPUs (AMD EPYC), summing to 3 s.", "HSE06+SOC single point with band energies, 2 runs (8 atoms, 50 k-points, light settings): 97 s (bands at 12 k-points) and 1.9 min (bands at 18 k-points) on 16 vCPUs (AMD EPYC).", "r²SCAN+SOC single point with band energies (8 atoms, 72 k-points, bands at 103 k-points): 43 s on 16 vCPUs (Intel Xeon).", "BoltzTraP2, band interpolation and Boltzmann transport, 3 runs (8 atoms, 5 bands): from 14 s to 17 s (both of those: 166 irreducible k-points) on 4 vCPUs (Intel Xeon), summing to 47 s.", "Together these used 82 vCPU-minutes."]}}